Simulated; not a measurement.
{"material": "amorphous SiO₂/largely crystalline HfO₂ with an oxide layer of 75% Sn and 25% W", "family": "dipole layers between amorphous silica and largely crystalline hafnia", "design": {"dopant": "Sn", "codopant": "W", "share": 25}, "added_cations_1e14_per_cm2": {"Sn": 5.44, "W": 1.81}, "method": "Learned potentials made this structure. NEP89 quenched the two films, and PET-MAD relaxed them, and then, with every mass set to 25 u, melted the middle of the stack at 5000 K, held it at 3200 K for 4.5 ps, cooled it to 1400 K in 9 ps and then to 100 K, and relaxed it. r²SCAN at 500 eV (PAW, Γ point, dipole correction) then relaxed it for up to 12 steps, towards 0.12 eV/Å. Atoms tagged 0 stayed where the potentials put them, and those tagged 2 moved as one body. The undoped stacks' and crystalline oxides' values were calculated beforehand in the DFT code, with the same PAW files. A threshold shift is the vacuum step of a blank, which is the same stack with a layer of HfO₂, less this stack's.", "check_against_measurements": "This method missed its check: for six elements, differences between mean shifts were 0.32 V off, where 0.25 was allowed and predicting no change gives 0.44. That supports a large change's direction, and not its size. The other quantities are unchecked. No measured shift was compared for Sn. No measured shift was compared for W.", "limits": "There is no silicon channel, gate metal or fixed charge, and the layer was put at the interface by hand. The potentials have no explicit long-range electrostatics. PET-MAD's energies favour large dipoles more than r²SCAN's do, so it probably exaggerates differences between layers. The slab's free faces can set its gap. The melt's height is fixed by an assumed volume for each oxide, which the added thickness mostly repeats.", "note": "This is one small glass. Its step scatters from glass to glass by 0.6 to 1.2 V, depending on the layer, so only the mean of many is a prediction. A state's shares are as the DFT code divides it among the atoms, and another division would give other shares.", "zero_of_the_shifts": "The blank only adds HfO₂ to HfO₂, which should shift nothing, yet its vacuum step lies 0.26 ± 0.05 V from that of the stack with no layer, for an unknown cause. So the zero of these shifts is unsure by about that much, and those from the blank were mostly more negative than the measured ones. This layer's mean shift is negative from the blank and positive from the stack with no layer, so the calculation doesn't show which way it moves a threshold.", "threshold_shift_of_all_cells_V": {"mean": -0.111, "standard_error": 0.076, "cells": 116, "mean_from_the_stack_with_no_layer": 0.153}, "r2SCAN": {"vacuum_step_hafnia_less_silica_eV": 0.28, "slab_gap_eV": 1.628, "highest_filled_state_shares": {"O": 0.95, "Si": 0.0, "Hf": 0.05, "Sn": 0.0, "W": 0.0}, "lowest_empty_state_shares": {"O": 0.4, "Si": 0.02, "Hf": 0.0, "Sn": 0.11, "W": 0.47}, "threshold_shift_V": -2.109, "largest_force_left_eV_per_angstrom": 0.419, "dopants": {"Sn": {"effective_coordination_number": 4.81, "oxygen_bond_angstrom": 2.031, "share_of_its_oxygens_on_Si": 0.48, "share_of_its_oxygens_on_Hf": 0.4}, "W": {"effective_coordination_number": 4.57, "oxygen_bond_angstrom": 1.841, "share_of_its_oxygens_on_Si": 0.2, "share_of_its_oxygens_on_Hf": 0.5}}, "Si_O_Si_bridges": 41, "oxygens_on_one_Si": 14, "O_O_bonds": 0}, "structure_from_the_learned_potentials": {"cell_angstrom": [10.5, 10.5, 30.0], "elements": "O O Si O O Si O O O O Si Si O Si O O Si Si Si O Si O O O Si Si O O O O Si Si O O O O Si O O O O O Si O Si Si O Si O O O O Si O O O O O O O O Si O Si Si Si O O Si O O O O O Hf O O O O O O Hf Hf Hf Hf O Hf Hf O O O O O O O Hf O Hf O O O O O O Hf O Hf Hf O O Hf O Hf O O O O O Hf Hf Hf O O Hf O O O Hf O O O Hf Hf O O Hf O O O O Hf Hf O O Sn W O O O O O O O O O Sn Sn W O Sn O O Sn O O Sn O O O O", "tags": "10011100110111100111001010010100011010000001010000110001011001111111010121122121211112211111222221211221122211222122111111112222111221221211222211111111111111111111111111", "positions_angstrom": [[8.993, 7.121, 12.928], [4.109, 6.675, 7.56], [1.584, 4.051, 8.084], [0.418, 9.922, 9.791], [7.525, 5.916, 10.996], [3.248, 1.14, 12.396], [2.352, 7.379, 5.807], [8.678, 5.124, 7.701], [3.409, 1.44, 10.797], [8.213, 3.754, 9.653], [1.629, 8.667, 6.528], [8.833, 5.783, 11.988], [1.038, 6.92, 13.294], [1.746, 8.955, 9.684], [7.383, 8.072, 15.7], [1.655, 8.47, 8.154], [7.398, 9.168, 8.617], [2.152, 6.912, 12.11], [9.497, 10.415, 10.399], [0.435, 3.2, 11.931], [3.836, 0.393, 6.386], [2.869, 3.189, 7.616], [8.145, 2.286, 14.747], [0.127, 3.354, 7.92], [0.956, 4.512, 11.135], [7.943, 5.652, 6.337], [7.91, 9.407, 5.517], [8.925, 1.347, 9.85], [6.96, 10.434, 7.697], [1.682, 7.799, 10.826], [5.672, 6.67, 7.98], [6.789, 10.482, 6.076], [5.194, 10.15, 5.836], [3.22, 9.617, 9.886], [3.515, 7.43, 12.792], [5.534, 3.272, 6.742], [10.208, 7.582, 13.935], [0.074, 8.82, 6.04], [6.182, 8.06, 8.676], [6.534, 6.389, 6.649], [7.602, 4.289, 5.464], [2.514, 9.981, 6.134], [3.943, 3.288, 6.386], [2.78, 7.112, 15.387], [9.007, 8.393, 6.243], [4.037, 7.241, 14.339], [3.984, 0.674, 7.991], [2.973, 6.073, 6.554], [8.116, 2.613, 7.367], [3.692, 1.853, 5.632], [2.046, 0.028, 12.673], [1.597, 4.203, 9.687], [9.042, 3.619, 8.215], [3.614, 4.779, 5.732], [7.008, 1.477, 5.431], [5.675, 0.511, 9.984], [8.846, 6.849, 5.69], [10.173, 5.556, 11.073], [4.81, 0.77, 12.973], [8.65, 8.45, 7.841], [5.913, 5.393, 8.948], [4.08, 0.473, 9.616], [9.851, 0.121, 11.974], [0.46, 0.021, 13.166], [6.086, 9.044, 15.678], [6.88, 4.747, 10.081], [10.49, 9.182, 13.946], [6.04, 3.508, 10.727], [7.038, 2.917, 6.201], [8.153, 9.493, 10.056], [1.665, 5.462, 7.306], [4.993, 5.958, 14.478], [0.494, 6.007, 24.562], [8.834, 9.48, 20.884], [2.942, 4.368, 20.467], [8.134, 7.748, 22.553], [5.414, 0.753, 22.748], [5.495, 9.475, 17.075], [8.179, 2.496, 24.508], [3.993, 9.56, 20.891], [0.489, 2.507, 24.567], [4.858, 9.591, 18.953], [5.28, 6.276, 19.288], [10.45, 5.99, 18.891], [5.199, 4.618, 15.897], [0.487, 9.51, 24.569], [6.887, 4.247, 24.135], [8.046, 7.671, 20.358], [3.881, 7.677, 18.926], [4.914, 8.564, 14.669], [5.498, 2.841, 14.54], [6.014, 2.999, 17.173], [8.134, 4.245, 22.55], [8.179, 9.493, 24.514], [5.414, 4.252, 22.745], [1.636, 7.758, 24.14], [0.164, 0.755, 22.751], [2.48, 0.66, 20.389], [2.884, 7.764, 22.553], [0.69, 0.879, 19.165], [1.356, 9.565, 21.011], [8.134, 0.744, 22.555], [5.414, 7.756, 22.747], [9.264, 2.313, 20.97], [5.307, 2.451, 19.161], [0.162, 7.757, 22.753], [4.298, 2.503, 23.034], [6.885, 7.748, 24.138], [4.247, 2.619, 20.938], [10.135, 4.122, 19.504], [1.634, 0.757, 24.143], [8.184, 5.992, 24.508], [9.55, 2.502, 23.037], [9.136, 2.1, 17.823], [5.738, 2.501, 24.562], [2.93, 9.509, 24.513], [8.865, 4.893, 17.466], [3.99, 0.989, 18.889], [8.389, 4.181, 20.512], [2.42, 7.993, 20.385], [0.553, 2.72, 18.326], [1.604, 2.093, 16.766], [6.277, 8.15, 19.612], [8.369, 0.736, 19.956], [2.885, 4.256, 22.549], [2.935, 6.008, 24.503], [2.932, 2.511, 24.511], [9.552, 6.002, 23.036], [6.986, 5.73, 20.243], [2.47, 9.662, 18.826], [4.156, 6.026, 20.976], [9.548, 9.504, 23.04], [6.883, 0.748, 24.14], [6.447, 0.482, 19.485], [5.741, 6.001, 24.559], [4.302, 6.004, 23.031], [9.422, 6.138, 20.846], [0.164, 4.252, 22.751], [1.666, 5.95, 20.171], [1.095, 5.042, 17.49], [1.639, 4.255, 24.138], [4.297, 9.505, 23.038], [5.737, 9.501, 24.566], [2.885, 0.762, 22.556], [7.076, 1.851, 10.4], [6.322, 1.445, 13.87], [7.245, 4.796, 15.509], [0.749, 9.701, 16.592], [7.147, 2.921, 19.708], [2.211, 5.331, 11.793], [8.729, 7.191, 18.443], [4.344, 4.356, 18.942], [10.159, 6.835, 15.401], [0.729, 7.894, 18.905], [6.585, 10.496, 14.918], [9.674, 3.043, 13.522], [1.438, 5.697, 15.664], [0.553, 9.657, 18.277], [2.929, 2.43, 13.302], [2.006, 2.676, 14.999], [0.319, 1.398, 14.071], [1.891, 2.776, 19.894], [7.829, 6.439, 16.713], [9.263, 10.005, 18.472], [5.853, 6.016, 17.304], [7.965, 3.218, 16.671], [3.097, 4.286, 15.605], [0.51, 4.043, 14.729], [7.375, 1.569, 12.382], [8.519, 4.467, 12.87]]}, "structure_after_r2SCAN": {"cell_angstrom": [10.5, 10.5, 30.0], "elements": "O O Si O O Si O O O O Si Si O Si O O Si Si Si O Si O O O Si Si O O O O Si Si O O O O Si O O O O O Si O Si Si O Si O O O O Si O O O O O O O O Si O Si Si Si O O Si O O O O O Hf O O O O O O Hf Hf Hf Hf O Hf Hf O O O O O O O Hf O Hf O O O O O O Hf O Hf Hf O O Hf O Hf O O O O O Hf Hf Hf O O Hf O O O Hf O O O Hf Hf O O Hf O O O O Hf Hf O O Sn W O O O O O O O O O Sn Sn W O Sn O O Sn O O Sn O O O O", "tags": "10011100110111100111001010010100011010000001010000110001011001111111010121122121211112211111222221211221122211222122111111112222111221221211222211111111111111111111111111", "positions_angstrom": [[8.981, 7.286, 12.76], [4.109, 6.675, 7.56], [1.584, 4.051, 8.084], [0.393, 9.986, 9.697], [7.492, 5.964, 10.935], [3.281, 1.293, 12.304], [2.352, 7.379, 5.807], [8.678, 5.124, 7.701], [3.396, 1.513, 10.681], [8.22, 3.771, 9.65], [1.629, 8.667, 6.528], [8.812, 5.896, 11.906], [0.978, 6.943, 13.303], [1.699, 9.0, 9.67], [7.354, 8.323, 15.431], [1.655, 8.47, 8.154], [7.398, 9.168, 8.617], [2.069, 6.972, 12.069], [9.484, 10.467, 10.333], [0.312, 3.263, 11.831], [3.836, 0.393, 6.386], [2.869, 3.189, 7.616], [8.008, 2.479, 14.571], [0.127, 3.354, 7.92], [0.895, 4.57, 11.09], [7.943, 5.652, 6.337], [7.91, 9.407, 5.517], [8.875, 1.351, 9.714], [6.96, 10.434, 7.697], [1.544, 7.854, 10.808], [5.672, 6.67, 7.98], [6.789, 10.482, 6.076], [5.194, 10.15, 5.836], [3.18, 9.631, 9.889], [3.426, 7.566, 12.664], [5.534, 3.272, 6.742], [10.13, 7.728, 13.834], [0.074, 8.82, 6.04], [6.182, 8.06, 8.676], [6.534, 6.389, 6.649], [7.602, 4.289, 5.464], [2.514, 9.981, 6.134], [3.943, 3.288, 6.386], [2.81, 7.289, 15.268], [9.007, 8.393, 6.243], [4.036, 7.443, 14.186], [3.984, 0.674, 7.991], [2.973, 6.073, 6.554], [8.116, 2.613, 7.367], [3.692, 1.853, 5.632], [2.067, 0.18, 12.605], [1.599, 4.244, 9.673], [9.042, 3.619, 8.215], [3.614, 4.779, 5.732], [7.008, 1.477, 5.431], [5.663, 0.458, 9.961], [8.846, 6.849, 5.69], [10.142, 5.644, 10.98], [4.824, 0.987, 12.85], [8.65, 8.45, 7.841], [5.913, 5.393, 8.948], [4.065, 0.467, 9.608], [9.873, 0.242, 11.878], [0.481, 0.166, 13.077], [6.05, 9.286, 15.448], [6.875, 4.748, 10.074], [10.527, 9.288, 13.8], [6.016, 3.496, 10.655], [7.038, 2.917, 6.201], [8.152, 9.504, 10.046], [1.665, 5.462, 7.306], [5.044, 6.196, 14.247], [0.419, 6.252, 24.262], [8.827, 9.652, 20.641], [2.907, 4.634, 20.172], [8.059, 7.993, 22.254], [5.339, 0.998, 22.449], [5.477, 9.638, 16.875], [8.103, 2.741, 24.208], [3.893, 9.81, 20.603], [0.414, 2.752, 24.268], [4.756, 9.836, 18.695], [5.208, 6.547, 19.003], [10.383, 6.25, 18.63], [5.15, 4.841, 15.67], [0.412, 9.754, 24.269], [6.811, 4.492, 23.835], [7.936, 7.888, 20.095], [3.797, 7.942, 18.645], [4.867, 8.804, 14.455], [5.468, 3.192, 14.201], [5.804, 3.134, 16.796], [8.059, 4.49, 22.25], [8.103, 9.738, 24.214], [5.338, 4.497, 22.445], [1.561, 8.003, 23.84], [0.088, 1.0, 22.452], [2.398, 0.906, 20.095], [2.809, 8.009, 22.253], [0.634, 1.171, 18.898], [1.24, 9.805, 20.661], [8.059, 0.989, 22.256], [5.338, 8.001, 22.447], [9.032, 2.589, 20.656], [5.268, 2.694, 18.875], [0.086, 8.002, 22.453], [4.223, 2.748, 22.734], [6.81, 7.993, 23.838], [4.327, 2.954, 20.641], [10.182, 4.327, 19.282], [1.559, 1.002, 23.843], [8.108, 6.237, 24.208], [9.474, 2.747, 22.737], [9.396, 2.467, 17.17], [5.662, 2.746, 24.262], [2.854, 9.754, 24.213], [8.702, 5.264, 17.56], [3.96, 1.258, 18.607], [8.355, 4.463, 20.135], [2.34, 8.234, 20.098], [0.626, 3.011, 18.014], [1.879, 2.289, 16.611], [6.186, 8.44, 19.376], [8.299, 0.886, 19.867], [2.81, 4.5, 22.249], [2.86, 6.252, 24.204], [2.857, 2.756, 24.211], [9.476, 6.246, 22.736], [6.896, 5.998, 19.993], [2.404, 9.954, 18.512], [4.092, 6.282, 20.679], [9.472, 9.749, 22.74], [6.808, 0.992, 23.84], [6.4, 0.847, 19.316], [5.666, 6.246, 24.259], [4.226, 6.249, 22.731], [9.353, 6.361, 20.522], [0.088, 4.497, 22.451], [1.611, 6.197, 19.879], [1.013, 5.211, 17.225], [1.564, 4.5, 23.838], [4.222, 9.75, 22.738], [5.661, 9.746, 24.266], [2.809, 1.006, 22.256], [7.039, 1.836, 10.323], [6.366, 1.742, 13.768], [7.284, 5.0, 15.446], [0.638, 9.992, 16.356], [7.256, 3.36, 18.858], [2.135, 5.389, 11.779], [8.682, 7.599, 18.196], [4.289, 4.633, 18.617], [10.03, 6.998, 15.301], [0.695, 8.136, 18.573], [6.502, 10.774, 14.823], [9.611, 3.149, 13.472], [1.422, 5.887, 15.416], [0.462, 9.934, 18.041], [2.87, 2.634, 13.088], [2.028, 2.859, 14.814], [0.293, 1.525, 13.988], [1.925, 2.993, 19.661], [7.8, 6.737, 16.522], [9.182, 10.353, 18.256], [5.802, 6.301, 17.042], [7.814, 3.538, 16.799], [3.07, 4.544, 15.32], [0.489, 4.184, 14.576], [7.43, 1.672, 12.253], [8.524, 4.641, 12.86]]}, "run_times": ["melt and quench of 2 cells with the learned potential PET-MAD, 64 runs (170 atoms): 2,104 to 5,144 s each on 4 vCPUs (AMD EPYC, Intel Xeon).", "r²SCAN relaxation, 128 runs (170 atoms): 124 to 938 s each on 16 vCPUs (AMD EPYC, Intel Xeon).", "HSE06 single point, 3 runs (170 atoms): 432 to 1,078 s each on 16 vCPUs (AMD EPYC, Intel Xeon)."]}